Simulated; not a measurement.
{"formula": "Eu3PbN", "space_group": "Pm-3m", "property": "Mössbauer parameters", "of": {"nucleus": "151Eu"}, "method": {"name": "r²SCAN+rVV10", "program": "dft", "known_error": "In our tests its isomer shifts missed 26 measured ones by 1.3 mm/s on average, of a range of 14."}, "notes": ["The parameters are for atoms at rest. Velocities are for the γ ray of 21.54 keV. The coupling is eQVzz, for the ground level's tabulated quadrupole moment Q of +903 mb (Stone, IAEA, INDC(NDS)-0833, 2021).", "The isomer shift is against EuF₃, from the density at the nucleus by a straight line that is fitted to the measured shifts of 26 sites. It spreads the shifts of Eu(II) about half as widely again as they are measured. For Eu(III) it has held only in oxides and a fluoride. Beside Cl and Br, r²SCAN left that ion partly divalent, and its shift 4 mm/s too low. We haven't compared this nucleus's calculated couplings with measured ones.", "Spin–orbit coupling is left out, which can move the gradients at and beside Eu and Pb. In our tests it moved some heavy elements' by next to nothing, and Bi's in Bi₂Se₃ by over half.", "The gradients are those of the magnetic state, whose order, uneven filling of the orbitals or slight distortion can give a site a gradient or an asymmetry that the structure's symmetry forbids.", "In a metal, Eu that is really trivalent or of intermediate valence can come out too nearly divalent, with a shift that is several mm/s too low.", "The remaining notes are on the crystal's structure and ground state.", "r²SCAN puts Eu's filled 4f levels too high, which narrows the gap of a compound of divalent Eu or closes it, and its volume can be 5% too small. It also binds trivalent Eu too weakly, by about 0.6 eV for each Eu atom beyond its usual error, in our test against measurement."], "caution": "The crystal's structure or ground state is in some doubt; see the notes after the results.", "values": {"sites": {"Eu": {"isomer_shift_mm_per_s": -6.0, "quadrupole_coupling_mm_per_s": -35.73, "Vzz_1e21_V_per_m2": -28.4, "asymmetry": 0, "Vzz_axis": "along ⟨100⟩ (towards a neighbouring N)"}}}, "structure": {"cell": {"a": 5.015}, "sites": [["Eu", "3c", 0, 0.5, 0.5], ["Pb", "1a", 0, 0, 0], ["N", "1b", 0.5, 0.5, 0.5]], "relaxed_in": "r²SCAN+rVV10", "starting_structure": "a calculated one, made by putting other elements into a structure from the Materials Project or the Crystallography Open Database and relaxing it with the learned potential PET-OMat"}, "ground_state": {"method": "r²SCAN+rVV10", "program": "dft", "energy_above_hull_meV_per_atom": 0, "magnetic_order": "ferromagnetic"}, "notes_on_the_results": {"notes": ["No hyperfine field is given, since in our tests at Eu and Gd its contact part was 3 to 8 times the whole measured field.", "The remaining notes are on the crystal's structure and ground state.", "Spin–orbit coupling takes the ground state's density of states at the Fermi level from 1.89 to 2.52 per eV per atom. So large a change may come from a sharp peak, and is then unreliable.", "r²SCAN+rVV10 can choose the wrong magnetic order in a metal."]}, "run_times": {"this_property": ["r²SCAN+rVV10 single point with electric field gradients (5 atoms, 3,456 k-points, spin-polarised): 55 s on 16 vCPUs (Intel Xeon).", "r²SCAN+rVV10 single point with electric field gradients (5 atoms, 1,458 k-points, spin-polarised): 91 s on 4 vCPUs (Intel Xeon).", "Together these used 21 vCPU-minutes."]}}